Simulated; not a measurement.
{"formula": "BaFe12O19", "space_group": "P6_3/mmc", "property": "a calculation that gave no result", "of": "a U for most anions' p and metals' d shells, and the gap", "method": {"name": "ACBN0, starting from the crystal as relaxed in r²SCAN+U (U = 2.5 eV on Fe)", "program": "The DFT code for the ground state", "in_general": "ACBN0 gives most anions' p shells and most metals' filled or filling d shells a U, from their Hartree–Fock energy, self-consistently in PBEsol without spin–orbit coupling. Its orbitals aren't orthogonalised, which can change gaps by 1 eV. A magnet starts from its ground state's order, and its orbitals' states aren't searched. On 67 crystals, four magnetic, our tests missed measured gaps by 0.5 eV on average, and by up to 2.4. Our own scripts read the gaps from them."}, "notes": ["Its times may leave out other runs that it had begun."], "structure": {"cell": {"a": 5.912, "c": 23.184}, "sites": [["Ba", "2c", "1/3", "2/3", 0.25], ["Fe", "2a", 0, 0, 0], ["Fe", "2b", 0, 0, 0.25], ["Fe", "4f", "1/3", "2/3", 0.5273], ["Fe", "4f", "1/3", "2/3", 0.6904], ["Fe", "12k", 0.1686, 0.3372, 0.1083], ["O", "4e", 0, 0, 0.1514], ["O", "4f", "1/3", "2/3", 0.0548], ["O", "6h", 0.818, 0.636, 0.25], ["O", "12k", 0.1566, 0.3132, 0.5521], ["O", "12k", 0.4977, -0.0046, 0.1494]], "relaxed_in": "r²SCAN+U (U = 2.5 eV on Fe)", "starting_structure": "a measured one from the Crystallography Open Database"}, "notes_on_the_results": {"notes": ["For this cell Octopus would need more memory than a run is given here."]}}